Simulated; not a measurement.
{"formula": "SiP2O7", "space_group": "P6_3/m", "property": "relaxed structure and formation energy", "method": {"name": "r²SCAN", "program": "dft", "known_error": "On oxides and halides in our tests, it missed measured formation enthalpies by 0.07 eV per atom and volumes by 1% on average. Its competing phases and elements may have used any of our builds. Put on one zero, their energies agreed within 0.13 meV per atom in nine of ten, but about one magnetic run in fifty ended in another state."}, "notes": ["The hull is built from a list of measured and predicted phases of these elements, in the same method. Most of those were relaxed by a learned potential and then loosely by DFT, which in a few left the potential's cell as it was.", "A label such as O1 counts that element's sites, in the structure's order.", "A real form can lie above another if it is made at high pressure or temperature. DFT can also misrank two forms, as r²SCAN puts rutile above anatase, and hcp Co above bcc.", "The gap in r²SCAN is typically 20 to 30% too narrow, by our tests."], "caution": "Some of these results are doubtful; see the notes after them.", "values": {"formation_energy_eV_per_atom": -2.501, "energy_above_hull_meV_per_atom": 6, "cohesive_energy_eV_per_atom": 5.63, "band_gap_eV": 6.98, "gap_is_direct": true, "least_direct_gap_eV": 6.98, "density_g_per_cm3": 2.89, "volume_Å3_per_atom": 11.6, "magnetic_order": "none", "dimensions_of_bonding": 3, "is_polar": false, "nearest_neighbours_Å": {"P–O": 1.51, "Si–O": 1.76}, "neighbours": {"Si": "6 O at 1.76 Å [SiO₆ octahedron]", "P": "4 O (3 at 1.51 and 1 at 1.56 Å)", "O1": "2 P at 1.56 Å (180° apart)", "O2": "1 P at 1.51 Å and 1 Si at 1.76 Å (P–O–Si 140°)"}, "lowest_mixture_of_other_formulas": [{"formula": "Si5O(PO4)6", "space_group": "R-3", "share_of_atoms": 0.72, "formation_energy_eV_per_atom": -2.603, "structure_is_from": "the Materials Project"}, {"formula": "P2O5", "space_group": "Pnma", "share_of_atoms": 0.28, "formation_energy_eV_per_atom": -2.118, "structure_is_from": "the Materials Project"}], "energy_above_that_mixture_meV_per_atom": -34}, "measured": ["Measured on SiP2O7 (AIII, monoclinic, P21/c): density 3.046 g/cm³ (single crystal, X-ray density, X-ray diffraction).", "Measured on SiP2O7 (P21/c): volume 11.01 Å³/atom (diffraction).", "Measured on SiP2O7 (P21/c): volume 10.88 Å³/atom (diffraction)."], "structure": {"cell": {"a": 4.72, "c": 12.032}, "sites": [["Si", "2b", 0, 0, 0], ["P", "4f", "1/3", "2/3", 0.12], ["O", "2c", "1/3", "2/3", 0.25], ["O", "12i", 0.064, 0.3298, 0.086]], "relaxed_in": "r²SCAN", "before_relaxation": {"source": "a calculated one from the Open Quantum Materials Database", "space_group": "P6_3/m", "cell": {"a": 4.659, "c": 12.006}, "sites": [["Si", "2b", 0, 0, 0], ["P", "4f", "1/3", "2/3", 0.1202], ["O", "2c", "1/3", "2/3", 0.25], ["O", "12i", 0.0489, 0.3283, 0.0869]]}}, "notes_on_the_results": {"notes": ["A learned potential took the relaxation's first steps, and DFT finished it. Its relaxation looked for no distortion of lower symmetry, except any that an order of spins or orbitals brings. A separate calculation of its harmonic phonons, in the same method, gave an imaginary mode. That may mean that the crystal would distort at 0 K. These values are for the structure as given.", "Through its 6 O, Si shares corners with 6 P. Through its 4 O, P shares corners with 3 Si and 1 P (P–O–P 180°).", "The formation energy is relative to diamond Si, black P (measured enthalpies usually start from red P or else from white P, which lies higher) and O₂ molecules.", "The crystal lies 6 meV per atom above another structure of this formula, a measured one (COD 8103663) in space group P2_1/c. That structure has a formation energy of −2.508 eV per atom and 10.9 Å³ per atom, and is listed with 40 atoms in its primitive cell. On its own mesh of k-points, that structure's gap is 7.0 eV in r²SCAN.", "The relaxed crystal is itself among the listed phases, one from the Materials Project, and the Materials Project or the COD lists a sample in its space group.", "No moments survive from a start with parallel spins.", "The band gap is direct, at Γ."]}, "run_times": {"relaxation_and_ground_state": ["r²SCAN single point, 2 runs (20 atoms): 11 s (50 k-points, spin-polarised) and 12 s (192 k-points) on 4 vCPUs (AMD EPYC).", "r²SCAN relaxation (20 atoms, 50 k-points, 4 steps): 12 s on 4 vCPUs (AMD EPYC).", "r²SCAN single point with band energies (20 atoms, 50 k-points, bands at 54 k-points): 7 s on 16 vCPUs (AMD EPYC).", "r²SCAN single point with band energies (20 atoms, 50 k-points, bands at 3 k-points): 7 s on 4 vCPUs (AMD EPYC).", "Together these used 4.7 vCPU-minutes."]}}